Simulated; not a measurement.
{"formula": "K5AuP2", "space_group": "P6_3/mmc", "property": "point defect", "of": {"defect": "interstitial P"}, "method": {"name": "r²SCAN+rVV10 supercell at one k-point, searched from several starting structures in PBEsol, corrected for its size, and set against HSE06's band edges", "program": "VASP 6.6.1, with our DFT code for the band edges and the permittivity, and pydefect 0.10.1 for the correction"}, "notes": ["Charges from +3 to −3 were calculated, in a supercell of 48 atoms whose images lie 9.7 Å apart. There, at one mean-value k-point, away from Γ, VASP relaxed 26 defect structures with PBEsol, and then, with r²SCAN+rVV10, the best at each charge that the defect held. A relaxation stops, often at its first step in the second functional, once it is predicted to gain under 4 meV more in the first or 8 meV in the second, and that gain is counted. One that runs out of steps may have up to 50 meV left. The size correction (after Kumagai and Oba) uses a static permittivity of 7.5 to 19.8 by axis.", "Each charge's spin was chosen at a k-point that splits degenerate levels, and in PBEsol unless another came close there, so a higher one may be the true one. Only its likeliest places were calculated, so a lower one may have been missed. Only the nearest neighbours are listed, so longer bonds may be left out."], "caution": "Some of these results are doubtful; see the notes after them.", "structure": {"cell": {"a": 5.597, "c": 18.645}, "sites": [["K", "2c", "1/3", "2/3", 0.25], ["K", "4e", 0, 0, 0.1466], ["K", "4f", "1/3", "2/3", 0.049], ["Au", "2d", "1/3", "2/3", 0.75], ["P", "4f", "1/3", "2/3", 0.6221]], "relaxed_in": "r²SCAN+rVV10", "starting_structure": "a measured one from the Crystallography Open Database"}, "values": {"stable_charges": null, "transition_levels": null, "formation_energy_with_fermi_level_at_valence_band_top_eV": null, "formation_energy_with_fermi_level_in_mid_gap_eV": null}, "ground_state": {"method": "r²SCAN+rVV10", "program": "our DFT code", "energy_above_hull_meV_per_atom": 0, "magnetic_order": "none"}, "notes_on_the_results": {"notes": ["The band edges are HSE06's, by our DFT code, 1.2 eV apart. Aligned by the mean electrostatic potential, HSE06's valence-band top lies 0.28 eV below r²SCAN+rVV10's, and its conduction-band bottom 0.13 eV above r²SCAN+rVV10's, whose gap is 0.83 eV with the supercell's settings. These values leave out spin–orbit coupling, which hardly changes the ground state's gap. Unless it is said below, a deep level stays put while those edges move, so its depth changes by that edge's shift.", "The defect's levels aren't settled, since at a charge of +1 the whole cell rearranged. Started from the same rearrangement, the perfect supercell gains nothing that matters in PBEsol, so the rearrangement is the defect's own, and reaches too far for this cell.", "The study goes on without counting those runs of the defect, so none of the numbers below is settled. As the Fermi level rises through the gap, the defect's charge goes from +1 to −1. (+1/−1) isn't settled: at a charge of 0, the search for a trapped hole found only one that has at most a quarter of its orbital on any one atom, and whose depth this method can't give. Such a carrier can still be a small polaron that one atom shares with its neighbours. By r²SCAN or r²SCAN+rVV10, with the self-interaction taken out, most that we examined had over two thirds of their orbital on seven atoms. Whatever that state's energy, the charges +1 and −1 cross 0.28 eV above the valence-band top and 0.94 eV below the conduction-band bottom, so the acceptor level is at least that deep. The charge of +1 may not be stable at all, since the state at a charge of 0 may lie lower.", "At a charge of −1, it has 1 P at 2.20 Å, and 3 K atoms have moved 0.9 Å off their sites. At a charge of +1, with two unpaired electrons and 63% of the atoms' spin on two P and one Au, it has 1 P at 2.11 Å and 1 Au at 2.50 Å, and one K atom has moved 1.3 Å away from it.", "Formation energy, not settled: 1.51 eV with the Fermi level in mid-gap (1.56 eV at the valence-band top and 0.90 eV at the conduction-band bottom), under the conditions of growth that favour the defect most, with a chemical potential, counted from the element at 0 K, of −0.96 eV for P, in equilibrium with solid K₂AuP from the Materials Project and solid K₅P₄ (structure by analogy). Under the conditions that favour it least, it costs 0.64 eV more.", "At a charge of +3, +1, −1 and −3 at least one starting structure didn't settle, or rearranged the whole cell, and is left out. The spin isn't settled, since with no unpaired electrons the charge of +1 lies only about 0.05 eV higher than with two.", "These further numbers aren't settled. Another state at a charge of +1 isn't counted, since the whole cell rearranged. A state at a charge of 0 isn't counted, since a carrier might trap itself more deeply. If they are counted, then by r²SCAN+rVV10's own states, at +3, +2, +1, 0, −1, −2 and −3, (+1/0) lies 0.12 eV above the valence-band top, and (0/−1) lies 0.43 eV below the conduction-band bottom. The formation energy in mid-gap is then 1.33 eV, under the conditions of growth that favour the defect most. At a charge of 0 the search for a trapped hole found one that is bound by 0.91 eV, but only 23% of it lies on its leading atom. The distortion that traps the hole costs 0.27 eV, so that its light would peak at 0.04 eV.", "The remaining notes are on the crystal's structure and ground state.", "At its size, the gap in r²SCAN+rVV10 is typically 20 to 40% too narrow, by our tests, and can be under half the real one."], "on_the_method": {"known_error": "This sort of defect wasn't checked systematically, but donors' levels deeper than 0.1 eV were 0.4 eV from measured ones on average, and anion vacancies' 0.6 eV; formation energies were 0.5 eV off for Schottky and Frenkel pairs, nearly all in halides, and a like calculation of neutral oxygen vacancies was 0.8 eV off."}}, "run_times": {"this_property": ["Our DFT code, r²SCAN single point, 2 runs (16 atoms): 14 s (32 k-points) and 22 s (98 k-points) on 4 vCPUs (AMD EPYC).", "Our DFT code, r²SCAN single point with band energies (16 atoms, 72 k-points, bands at 47 k-points): 10 s on 16 vCPUs (AMD EPYC).", "Our DFT code, r²SCAN single point with band energies (16 atoms, 72 k-points, bands at 8 k-points): 22 s on 4 vCPUs (AMD EPYC).", "Our DFT code, HSE06 single point with band energies (16 atoms, 50 k-points, bands at 1 k-point): 73 s on 32 vCPUs (AMD EPYC).", "Our DFT code, r²SCAN single point with band energies (16 atoms, 54 k-points, bands at 4 k-points): 12 s on 4 vCPUs (AMD EPYC).", "Our DFT code, r²SCAN DFPT Γ-point phonons, permittivity and Born charges with their ground state (16 atoms, 72 k-points, further k-points of its own for the field's response): 91 s on 16 vCPUs (AMD EPYC).", "Our DFT code, r²SCAN DFPT Γ-point phonons with their ground state (16 atoms, 243 k-points): 1.7 min on 16 vCPUs (AMD EPYC).", "pydefect, finite-size charge corrections, 38 runs: 2 to 3 s each on 4 vCPUs (AMD EPYC), summing to 92 s.", "Its runs, timed or not, include those on the perfect crystal, and any on an element, but not those behind its hull of competing phases."]}}